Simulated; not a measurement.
{"formula": "TiIr3", "space_group": "Pm-3m", "property": "electric field gradients and quadrupole couplings", "method": {"name": "r²SCAN", "program": "dft", "known_error": "These runs use's own PAW data, which differ from the ground state's."}, "notes": ["The gradients are for atoms at rest. Vzz is the tensor's principal value of largest size. A coupling is the size of eQVzz/h, for the isotope's tabulated quadrupole moment Q (Stone, IAEA, INDC(NDS)-0833, 2021).", "Spin–orbit coupling is left out, which can move the gradients at and beside Ir. In our tests it moved some heavy elements' by next to nothing, and Bi's in Bi₂Se₃ by over half."], "caution": "Some of these results are doubtful; see the notes after them.", "values": {"sites": {"Ti": {"Vzz_1e21_V_per_m2": 0.0}, "Ir": {"Vzz_1e21_V_per_m2": -3.56, "asymmetry": 0.0, "Vzz_axis": "along ⟨100⟩", "isotope": "191Ir", "quadrupole_coupling_size_MHz": 70.2, "highest_NQR_line_MHz": 35.1}}}, "structure": {"cell": {"a": 3.851}, "sites": [["Ti", "1a", 0, 0, 0], ["Ir", "3c", 0, 0.5, 0.5]], "relaxed_in": "r²SCAN", "starting_structure": "a measured one from the Crystallography Open Database"}, "ground_state": {"method": "r²SCAN", "program": "dft", "energy_above_hull_meV_per_atom": 0, "magnetic_order": "none"}, "notes_on_the_results": {"notes": ["At Ir, a coarser mesh of k-points changes the gradient by 8%.", "Among the atoms of Ir, Vzz lies along 3 different directions.", "By Löwdin's projections in the DFT code, Ir's d orbitals hold 7.91 electrons, and dxy + dx²−y² − (dxz + dyz)/2 − dz² is +0.09, with z along the axis of Vzz. These counts move charge from anions to cations, so they compare only between sites with like neighbours, and to about 0.03 electron. A positive imbalance makes Vzz more positive, but uneven p orbitals, which aren't counted, often outweigh it.", "The gradient at Ir is less sure than the known error says.", "The remaining notes are on the crystal's structure and ground state.", "Learned potentials relaxed some other structures of this formula and put them higher, and DFT didn't calculate them, so one may still be lower."]}, "run_times": {"this_property": ["r²SCAN single point with electric field gradients (4 atoms, 19,652 k-points): 22 s on 4 vCPUs (Intel Xeon).", "r²SCAN single point with electric field gradients on a coarser k-mesh as a check (4 atoms, 6,912 k-points): 21 s on 4 vCPUs (Intel Xeon).", "r²SCAN single point (4 atoms, 3,456 k-points): 10 s on 4 vCPUs (AMD EPYC).", "Together these used 3.5 vCPU-minutes."]}}